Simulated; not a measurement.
{"formula": "Ni2Zn11", "space_group": "I-43m", "property": "Bader charges", "method": {"name": "r²SCAN, with Bader's analysis of the density", "program": "our DFT code", "known_error": "In our tests on over 100 crystals, our DFT code's and VASP's mean charges of an element differed by 0.01 e in the median, and by about 0.3 e at most, in perchlorates, where our DFT code's match a calculation with all the electrons."}, "notes": ["A Bader charge is not an oxidation state: in a salt it's usually smaller, and in an alloy it also counts how the atoms share the space.", "Our own script averages the atoms' charges, and gives any maximum of the density on a bond between two like atoms of a non-metal or metalloid to those atoms.", "Electrons between the atoms, as in an electride, count as an atom's unless the density has a maximum there."], "structure": {"cell": {"a": 8.815}, "sites": [["Ni", "8c", 0.1717, 0.1717, 0.1717], ["Zn", "8c", 0.3953, 0.3953, 0.3953], ["Zn", "12e", 0.355, 0, 0], ["Zn", "24g", 0.1932, 0.1932, 0.4554]], "relaxed_in": "r²SCAN", "starting_structure": "a measured one from the Crystallography Open Database"}, "values": {"mean_charges_e": {"Ni": -0.39, "Zn": 0.07}, "mean_basin_volumes_Å3": {"Ni": 12.8, "Zn": 13.2}}, "ground_state": {"method": "r²SCAN", "program": "our DFT code", "energy_above_hull_meV_per_atom": 0, "magnetic_order": "none"}, "run_times": {"this_property": ["Our DFT code, r²SCAN single point with Bader charges (26 atoms, 7×7×7 k-mesh): 30 s on 16 vCPUs (AMD EPYC)."]}}